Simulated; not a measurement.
{"material": "amorphous Hf₂Pr₂O₇ on GaN", "family": "amorphous insulators on GaN and silicon carbide", "design": {"channel": "GaN", "host": "Pr", "guest": "Hf", "share": 0.5, "nitrogen": 0}, "what": "one periodic stack of amorphous Hf₂Pr₂O₇ and GaN(0001), with two interfaces", "formula": "Ga120Hf18Pr18H18N120O72", "method": "Quenched from the melt with the learned potential PET-MAD, and partly relaxed in r²SCAN (our DFT code) with the channel's inner planes held. The barriers use this stack's line-up, HSE06 edges for the channel, and dielectric-dependent PBE0 edges for the vibrating glass. The channel is two mirrored halves, whose backs are capped with hydrogen and face each other across a gap.", "check_against_measurements": {"summary": "Barriers for holes were compared with 18 photoemission values from three groups, mostly of simple oxides on GaN. A change of insulator within one group's values was 0.63 eV off, against 1.03 eV for predicting no change, but among the metal oxides alone it was hardly better than predicting no change. Barriers for electrons failed the same check (1.6 eV off, no better than no change), and oxynitrides, the interface's own dipole and the other properties are unchecked.", "properties": {"barrier for holes": {"bar": "missed, with an error in a change of 0.63 eV, where 0.5 was allowed and predicting no change gives 1.03", "least_change_taken_as_resolved": "0.65 eV"}}, "failed": {"barrier for electrons": "an error in a change of 1.63 eV, against a bar of 0.50 and 1.60 for predicting no change"}}, "known_limit": "Against 12 measured cases on GaN and SiC, ten of this method's conduction edges were within about 0.8 eV, as often high as low. MgO's was about 3 eV too low, and that of an oxide of Al and Ti 1.5 eV too high. So a change in the barrier for electrons between insulators was no better than predicting none. Where our DFT code holds a lanthanide's 4f shell in the core, it uses pslibrary's PAW files with an added f projector. That projector was set by agreement with VASP, so a repeat in VASP isn't wholly independent.", "caveats": ["The learned potential treated Pr as La. DFT has Pr with its 4f shell in the core, so the edges leave out any 4f levels.", "By our own rule, a cell is partly crystallised if its cations' strongest Bragg peak is over half a perfect crystal's. Glassy ones have 0.15 to 0.4 of it, and some lie between.", "The hybrid's gaps of these glasses can miss those of real films by about 2 eV either way. Silica's is 9.9 eV against a measured 8.9 (Afanas'ev and Stesmans, 2000), and MgO's barriers on GaN are 2.3 eV for holes and 0.1 for electrons, against a measured 1.2 and 2.8 (Supardan and colleagues, 2019)."], "against_photoemission": "This very pair wasn't compared. In the check's HfO₂ on GaN, the barrier for holes is 0.31 eV above the median of 2 series of measurements (whose values span 1.3 eV). This design may miss by another amount.", "quench_ps": 13.8, "partly_crystallised": false, "strongest_bragg_peak_of_the_cations": 0.211, "barriers_ev": {"electrons": 1.46, "holes": 0.856}, "r2scan_gap_at_one_k_point_ev": 2.412, "largest_force_left_ev_angstrom": 0.296, "structure_from_learned_potential": {"lattice_angstrom": [[9.567, 5.524, 0.0], [-9.567, 5.524, 0.0], [0.0, 0.0, 46.107]], "sites_fractional": [["Ga", 0.9957, 0.4991, 0.6094], ["Ga", 0.1707, 0.8299, 0.6093], ["Ga", 0.998, 0.9999, 0.5998], ["Ga", 0.1604, 0.3356, 0.6065], ["Ga", 0.3293, 0.6621, 0.61], ["Ga", 0.3302, 0.1687, 0.6105], ["Ga", 0.5018, 0.5017, 0.6095], ["Ga", 0.6619, 0.828, 0.6082], ["Ga", 0.4992, 0.9967, 0.6098], ["Ga", 0.6676, 0.3361, 0.6098], ["Ga", 0.8296, 0.6644, 0.6091], ["Ga", 0.828, 0.1628, 0.6096], ["N", 0.1632, 0.6621, 0.5946], ["N", 0.3333, 0.0018, 0.596], ["N", 0.165, 0.1684, 0.5942], ["N", 0.3332, 0.4983, 0.5949], ["N", 0.4964, 0.8298, 0.595], ["N", 0.4986, 0.3328, 0.5957], ["N", 0.6667, 0.6661, 0.5941], ["N", 0.8291, 0.998, 0.5944], ["N", 0.6644, 0.1664, 0.5957], ["N", 0.8317, 0.5012, 0.5946], ["N", 0.0011, 0.8324, 0.5958], ["N", 0.9907, 0.3302, 0.5942], ["Ga", 0.1663, 0.6654, 0.5525], ["Ga", 0.3339, 0.0006, 0.5531], ["Ga", 0.1693, 0.1691, 0.5511], ["Ga", 0.3345, 0.5009, 0.5525], ["Ga", 0.4987, 0.8327, 0.5526], ["Ga", 0.5004, 0.3337, 0.553], ["Ga", 0.6665, 0.6661, 0.5521], ["Ga", 0.8305, 0.0001, 0.5512], ["Ga", 0.6661, 0.1669, 0.5529], ["Ga", 0.8331, 0.4996, 0.5524], ["Ga", 0.0002, 0.8305, 0.5517], ["Ga", 0.9981, 0.3332, 0.5521], ["N", 0.0, 0.5, 0.5383], ["N", 0.1667, 0.8333, 0.5383], ["N", 0.0, 0.0, 0.5383], ["N", 0.1667, 0.3333, 0.5383], ["N", 0.3333, 0.6667, 0.5383], ["N", 0.3333, 0.1667, 0.5383], ["N", 0.5, 0.5, 0.5383], ["N", 0.6667, 0.8333, 0.5383], ["N", 0.5, 0.0, 0.5383], ["N", 0.6667, 0.3333, 0.5383], ["N", 0.8333, 0.6667, 0.5383], ["N", 0.8333, 0.1667, 0.5383], ["Ga", 0.0, 0.5, 0.4959], ["Ga", 0.1667, 0.8333, 0.4959], ["Ga", 0.0, 0.0, 0.4959], ["Ga", 0.1667, 0.3333, 0.4959], ["Ga", 0.3333, 0.6667, 0.4959], ["Ga", 0.3333, 0.1667, 0.4959], ["Ga", 0.5, 0.5, 0.4959], ["Ga", 0.6667, 0.8333, 0.4959], ["Ga", 0.5, 0.0, 0.4959], ["Ga", 0.6667, 0.3333, 0.4959], ["Ga", 0.8333, 0.6667, 0.4959], ["Ga", 0.8333, 0.1667, 0.4959], ["N", 0.1667, 0.6667, 0.482], ["N", 0.3333, 1.0, 0.482], ["N", 0.1667, 0.1667, 0.482], ["N", 0.3333, 0.5, 0.482], ["N", 0.5, 0.8333, 0.482], ["N", 0.5, 0.3333, 0.482], ["N", 0.6667, 0.6667, 0.482], ["N", 0.8333, 1.0, 0.482], ["N", 0.6667, 0.1667, 0.482], ["N", 0.8333, 0.5, 0.482], ["N", 0.0, 0.8333, 0.482], ["N", 1.0, 0.3333, 0.482], ["Ga", 0.1667, 0.6667, 0.4395], ["Ga", 0.3333, 1.0, 0.4395], ["Ga", 0.1667, 0.1667, 0.4395], ["Ga", 0.3333, 0.5, 0.4395], ["Ga", 0.5, 0.8333, 0.4395], ["Ga", 0.5, 0.3333, 0.4395], ["Ga", 0.6667, 0.6667, 0.4395], ["Ga", 0.8333, 1.0, 0.4395], ["Ga", 0.6667, 0.1667, 0.4395], ["Ga", 0.8333, 0.5, 0.4395], ["Ga", 0.0, 0.8333, 0.4395], ["Ga", 1.0, 0.3333, 0.4395], ["N", 0.0, 0.5, 0.4257], ["N", 0.1667, 0.8333, 0.4257], ["N", 0.0, 0.0, 0.4257], ["N", 0.1667, 0.3333, 0.4257], ["N", 0.3333, 0.6667, 0.4257], ["N", 0.3333, 0.1667, 0.4257], ["N", 0.5, 0.5, 0.4257], ["N", 0.6667, 0.8333, 0.4257], ["N", 0.5, 0.0, 0.4257], ["N", 0.6667, 0.3333, 0.4257], ["N", 0.8333, 0.6667, 0.4257], ["N", 0.8333, 0.1667, 0.4257], ["Ga", 0.0, 0.5, 0.3832], ["Ga", 0.1667, 0.8333, 0.3832], ["Ga", 0.0, 0.0, 0.3832], ["Ga", 0.1667, 0.3333, 0.3832], ["Ga", 0.3333, 0.6667, 0.3832], ["Ga", 0.3333, 0.1667, 0.3832], ["Ga", 0.5, 0.5, 0.3832], ["Ga", 0.6667, 0.8333, 0.3832], ["Ga", 0.5, 0.0, 0.3832], ["Ga", 0.6667, 0.3333, 0.3832], ["Ga", 0.8333, 0.6667, 0.3832], ["Ga", 0.8333, 0.1667, 0.3832], ["N", 0.1667, 0.6667, 0.3693], ["N", 0.3333, 1.0, 0.3693], ["N", 0.1667, 0.1667, 0.3693], ["N", 0.3333, 0.5, 0.3693], ["N", 0.5, 0.8333, 0.3693], ["N", 0.5, 0.3333, 0.3693], ["N", 0.6667, 0.6667, 0.3693], ["N", 0.8333, 1.0, 0.3693], ["N", 0.6667, 0.1667, 0.3693], ["N", 0.8333, 0.5, 0.3693], ["N", 0.0, 0.8333, 0.3693], ["N", 1.0, 0.3333, 0.3693], ["H", 0.3333, 1.0, 0.3472], ["H", 0.1667, 0.1667, 0.3472], ["H", 0.3333, 0.5, 0.3472], ["H", 0.5, 0.8333, 0.3472], ["H", 0.6667, 0.6667, 0.3472], ["H", 0.6667, 0.1667, 0.3472], ["H", 0.8333, 0.5, 0.3472], ["H", 0.0, 0.8333, 0.3472], ["H", 1.0, 0.3333, 0.3472], ["Ga", 0.0016, 0.5015, 0.9979], ["Ga", 0.1696, 0.8362, 0.0018], ["Ga", 0.9994, 0.9968, 0.0084], ["Ga", 0.1614, 0.3256, 0.9999], ["Ga", 0.3364, 0.67, 0.9981], ["Ga", 0.3342, 0.1659, 0.0002], ["Ga", 0.4985, 0.4989, 0.9985], ["Ga", 0.6679, 0.8288, 0.999], ["Ga", 0.4976, 0.0025, 0.0009], ["Ga", 0.6674, 0.3338, 0.998], ["Ga", 0.8275, 0.6606, 0.9994], ["Ga", 0.8335, 0.1668, 0.9968], ["N", 0.1683, 0.6673, 0.0132], ["N", 0.3332, 0.0022, 0.0157], ["N", 0.1673, 0.1631, 0.0149], ["N", 0.3309, 0.4972, 0.0124], ["N", 0.5044, 0.8361, 0.0131], ["N", 0.5005, 0.3342, 0.0132], ["N", 0.6634, 0.6629, 0.0139], ["N", 0.8322, 0.9993, 0.0131], ["N", 0.6685, 0.168, 0.0128], ["N", 0.8337, 0.4985, 0.0132], ["N", 0.9954, 0.8272, 0.0145], ["N", 0.9978, 0.3324, 0.0129], ["Ga", 0.1669, 0.6656, 0.0558], ["Ga", 0.3338, 0.0008, 0.0571], ["Ga", 0.169, 0.1684, 0.0575], ["Ga", 0.3336, 0.5001, 0.0554], ["Ga", 0.5002, 0.8334, 0.0558], ["Ga", 0.5011, 0.3342, 0.0557], ["Ga", 0.6659, 0.6658, 0.0561], ["Ga", 0.8307, 0.0004, 0.0567], ["Ga", 0.6674, 0.1676, 0.0555], ["Ga", 0.8335, 0.4991, 0.0556], ["Ga", 0.9992, 0.8303, 0.0574], ["Ga", 0.9993, 0.3334, 0.0554], ["N", 0.0, 0.5, 0.0702], ["N", 0.1667, 0.8333, 0.0702], ["N", 0.0, 0.0, 0.0702], ["N", 0.1667, 0.3333, 0.0702], ["N", 0.3333, 0.6667, 0.0702], ["N", 0.3333, 0.1667, 0.0702], ["N", 0.5, 0.5, 0.0702], ["N", 0.6667, 0.8333, 0.0702], ["N", 0.5, 0.0, 0.0702], ["N", 0.6667, 0.3333, 0.0702], ["N", 0.8333, 0.6667, 0.0702], ["N", 0.8333, 0.1667, 0.0702], ["Ga", 0.0, 0.5, 0.1127], ["Ga", 0.1667, 0.8333, 0.1127], ["Ga", 0.0, 0.0, 0.1127], ["Ga", 0.1667, 0.3333, 0.1127], ["Ga", 0.3333, 0.6667, 0.1127], ["Ga", 0.3333, 0.1667, 0.1127], ["Ga", 0.5, 0.5, 0.1127], ["Ga", 0.6667, 0.8333, 0.1127], ["Ga", 0.5, 0.0, 0.1127], ["Ga", 0.6667, 0.3333, 0.1127], ["Ga", 0.8333, 0.6667, 0.1127], ["Ga", 0.8333, 0.1667, 0.1127], ["N", 0.1667, 0.6667, 0.1265], ["N", 0.3333, 1.0, 0.1265], ["N", 0.1667, 0.1667, 0.1265], ["N", 0.3333, 0.5, 0.1265], ["N", 0.5, 0.8333, 0.1265], ["N", 0.5, 0.3333, 0.1265], ["N", 0.6667, 0.6667, 0.1265], ["N", 0.8333, 1.0, 0.1265], ["N", 0.6667, 0.1667, 0.1265], ["N", 0.8333, 0.5, 0.1265], ["N", 0.0, 0.8333, 0.1265], ["N", 1.0, 0.3333, 0.1265], ["Ga", 0.1667, 0.6667, 0.169], ["Ga", 0.3333, 1.0, 0.169], ["Ga", 0.1667, 0.1667, 0.169], ["Ga", 0.3333, 0.5, 0.169], ["Ga", 0.5, 0.8333, 0.169], ["Ga", 0.5, 0.3333, 0.169], ["Ga", 0.6667, 0.6667, 0.169], ["Ga", 0.8333, 1.0, 0.169], ["Ga", 0.6667, 0.1667, 0.169], ["Ga", 0.8333, 0.5, 0.169], ["Ga", 0.0, 0.8333, 0.169], ["Ga", 1.0, 0.3333, 0.169], ["N", 0.0, 0.5, 0.1829], ["N", 0.1667, 0.8333, 0.1829], ["N", 0.0, 0.0, 0.1829], ["N", 0.1667, 0.3333, 0.1829], ["N", 0.3333, 0.6667, 0.1829], ["N", 0.3333, 0.1667, 0.1829], ["N", 0.5, 0.5, 0.1829], ["N", 0.6667, 0.8333, 0.1829], ["N", 0.5, 0.0, 0.1829], ["N", 0.6667, 0.3333, 0.1829], ["N", 0.8333, 0.6667, 0.1829], ["N", 0.8333, 0.1667, 0.1829], ["Ga", 0.0, 0.5, 0.2253], ["Ga", 0.1667, 0.8333, 0.2253], ["Ga", 0.0, 0.0, 0.2253], ["Ga", 0.1667, 0.3333, 0.2253], ["Ga", 0.3333, 0.6667, 0.2253], ["Ga", 0.3333, 0.1667, 0.2253], ["Ga", 0.5, 0.5, 0.2253], ["Ga", 0.6667, 0.8333, 0.2253], ["Ga", 0.5, 0.0, 0.2253], ["Ga", 0.6667, 0.3333, 0.2253], ["Ga", 0.8333, 0.6667, 0.2253], ["Ga", 0.8333, 0.1667, 0.2253], ["N", 0.1667, 0.6667, 0.2392], ["N", 0.3333, 1.0, 0.2392], ["N", 0.1667, 0.1667, 0.2392], ["N", 0.3333, 0.5, 0.2392], ["N", 0.5, 0.8333, 0.2392], ["N", 0.5, 0.3333, 0.2392], ["N", 0.6667, 0.6667, 0.2392], ["N", 0.8333, 1.0, 0.2392], ["N", 0.6667, 0.1667, 0.2392], ["N", 0.8333, 0.5, 0.2392], ["N", 0.0, 0.8333, 0.2392], ["N", 1.0, 0.3333, 0.2392], ["H", 0.3333, 1.0, 0.2613], ["H", 0.1667, 0.1667, 0.2613], ["H", 0.3333, 0.5, 0.2613], ["H", 0.5, 0.8333, 0.2613], ["H", 0.6667, 0.6667, 0.2613], ["H", 0.6667, 0.1667, 0.2613], ["H", 0.8333, 0.5, 0.2613], ["H", 0.0, 0.8333, 0.2613], ["H", 1.0, 0.3333, 0.2613], ["Hf", 0.7564, 0.9993, 0.7824], ["O", 0.8273, 0.6648, 0.6495], ["O", 0.7718, 0.2938, 0.7993], ["O", 0.9671, 0.4783, 0.6495], ["O", 0.0461, 0.3316, 0.9099], ["Hf", 0.6484, 0.9647, 0.6781], ["O", 0.0713, 0.9618, 0.8258], ["O", 0.1493, 0.2871, 0.9613], ["O", 0.925, 0.5979, 0.8189], ["Pr", 0.8603, 0.767, 0.7479], ["O", 0.1848, 0.6682, 0.8175], ["O", 0.467, 0.8241, 0.6968], ["O", 0.3736, 0.4554, 0.838], ["O", 0.4732, 0.1604, 0.9107], ["Pr", 0.4675, 0.6976, 0.7377], ["O", 0.8168, 0.6603, 0.9595], ["O", 0.0804, 0.6984, 0.7043], ["O", 0.4457, 0.8322, 0.8457], ["O", 0.1771, 0.8181, 0.6489], ["O", 0.8188, 0.6626, 0.701], ["O", 0.5014, 0.2258, 0.7632], ["O", 0.3043, 0.7751, 0.7568], ["O", 0.0738, 0.2627, 0.6999], ["Hf", 0.3198, 0.0025, 0.9341], ["O", 0.8113, 0.041, 0.8247], ["O", 0.3535, 0.1698, 0.8526], ["O", 0.8354, 0.752, 0.9037], ["O", 0.0683, 0.7847, 0.7687], ["Pr", 0.7457, 0.2785, 0.7421], ["Hf", 0.8178, 0.4934, 0.6783], ["Pr", 0.0827, 0.181, 0.7451], ["Pr", 0.9886, 0.1148, 0.9205], ["O", 0.4674, 0.0018, 0.9617], ["Hf", 0.1696, 0.0169, 0.8669], ["O", 0.3056, 0.9484, 0.8028], ["Pr", 0.5356, 0.1848, 0.8117], ["O", 0.8293, 0.1549, 0.957], ["O", 0.1325, 0.3402, 0.6455], ["Hf", 0.254, 0.437, 0.7996], ["O", 0.5407, 0.7022, 0.9052], ["Hf", 0.4407, 0.3668, 0.8667], ["O", 0.3104, 0.6496, 0.6491], ["Hf", 0.1198, 0.6168, 0.7408], ["O", 0.6782, 0.8012, 0.7694], ["O", 0.3056, 0.8366, 0.9102], ["Hf", 0.4991, 0.3236, 0.9339], ["O", 0.5157, 0.9932, 0.6496], ["Hf", 0.0224, 0.121, 0.8216], ["O", 0.8503, 0.1464, 0.7528], ["Hf", 0.671, 0.6644, 0.9305], ["Pr", 0.5955, 0.5856, 0.804], ["O", 0.6039, 0.4075, 0.8392], ["O", 0.6776, 0.539, 0.762], ["O", 0.715, 0.8461, 0.7029], ["O", 0.1488, 0.9884, 0.9103], ["Hf", 0.3891, 0.8131, 0.8037], ["Pr", 0.3106, 0.3804, 0.6778], ["Pr", 0.5519, 0.8932, 0.9328], ["Pr", 0.6746, 0.8708, 0.8633], ["O", 0.7296, 0.7225, 0.8403], ["O", 0.3449, 0.3355, 0.9056], ["Hf", 0.2742, 0.7487, 0.6804], ["Pr", 0.2801, 0.9886, 0.7478], ["O", 0.0572, 0.3436, 0.8208], ["O", 0.565, 0.9872, 0.7883], ["O", 0.2987, 0.9488, 0.6993], ["O", 0.417, 0.6509, 0.795], ["O", 0.3586, 0.6787, 0.959], ["O", 0.1676, 0.8725, 0.9633], ["Pr", 0.4849, 0.163, 0.6788], ["O", 0.0539, 0.1094, 0.866], ["O", 0.681, 0.8147, 0.9588], ["O", 0.9007, 0.3973, 0.7017], ["O", 0.824, 0.1411, 0.6509], ["O", 0.9782, 0.5601, 0.8931], ["O", 0.6558, 0.1138, 0.7029], ["O", 0.3898, 0.4443, 0.7646], ["Pr", 0.2674, 0.472, 0.9333], ["O", 0.93, 0.4994, 0.7598], ["Pr", 0.8524, 0.3377, 0.927], ["O", 0.0, 0.5126, 0.9579], ["Hf", 0.5083, 0.3936, 0.7385], ["O", 0.7579, 0.0192, 0.9015], ["O", 0.3446, 0.1745, 0.9599], ["Pr", 0.0622, 0.8808, 0.6813], ["O", 0.5051, 0.4972, 0.9567], ["O", 0.3136, 0.182, 0.65], ["O", 0.3398, 0.2423, 0.7159], ["O", 0.6631, 0.341, 0.9576], ["Hf", 0.0964, 0.7997, 0.812], ["Hf", 0.9648, 0.4515, 0.8004], ["O", 0.5174, 0.5244, 0.6494], ["Pr", 0.8144, 0.5939, 0.8647], ["O", 0.1369, 0.4735, 0.7705], ["Hf", 0.9717, 0.3117, 0.6714], ["O", 0.6764, 0.829, 0.648], ["O", 0.9474, 0.0084, 0.7817], ["O", 0.2371, 0.5859, 0.7106], ["O", 0.6771, 0.3514, 0.6501], ["O", 0.618, 0.4739, 0.9013], ["O", 0.6446, 0.3771, 0.7071], ["Hf", 0.6678, 0.6778, 0.6764], ["O", 0.0672, 0.9697, 0.727], ["Pr", 0.0098, 0.7174, 0.9307], ["Pr", 0.2234, 0.6875, 0.8713], ["O", 0.1887, 0.2329, 0.7941], ["O", 0.1258, 0.8155, 0.8593], ["O", 0.5167, 0.5495, 0.7078]]}, "structure_after_r2scan": {"lattice_angstrom": [[9.567, 5.524, 0.0], [-9.567, 5.524, 0.0], [0.0, 0.0, 46.107]], "sites_fractional": [["Ga", 0.9969, 0.4984, 0.6096], ["Ga", 0.1734, 0.8305, 0.6093], ["Ga", 0.9996, 0.0003, 0.6004], ["Ga", 0.1625, 0.336, 0.6069], ["Ga", 0.3325, 0.6638, 0.6092], ["Ga", 0.3334, 0.1699, 0.6109], ["Ga", 0.5033, 0.5019, 0.6101], ["Ga", 0.6626, 0.8278, 0.6084], ["Ga", 0.4999, 0.9955, 0.6112], ["Ga", 0.6687, 0.3358, 0.6103], ["Ga", 0.8309, 0.6639, 0.609], ["Ga", 0.83, 0.1624, 0.6094], ["N", 0.164, 0.6615, 0.5946], ["N", 0.336, 0.0026, 0.596], ["N", 0.1666, 0.1686, 0.5944], ["N", 0.335, 0.4983, 0.5948], ["N", 0.4992, 0.8321, 0.5947], ["N", 0.5013, 0.3343, 0.5957], ["N", 0.6679, 0.6661, 0.5942], ["N", 0.8303, 0.9973, 0.5943], ["N", 0.6651, 0.1654, 0.5963], ["N", 0.8331, 0.5007, 0.5947], ["N", 0.0026, 0.8325, 0.5959], ["N", 0.9926, 0.3303, 0.5942], ["Ga", 0.1662, 0.6651, 0.5526], ["Ga", 0.3347, 0.001, 0.5534], ["Ga", 0.1695, 0.1692, 0.5515], ["Ga", 0.3348, 0.5008, 0.5526], ["Ga", 0.4992, 0.8335, 0.5527], ["Ga", 0.5008, 0.334, 0.5533], ["Ga", 0.6663, 0.666, 0.5524], ["Ga", 0.8307, 0.9999, 0.5514], ["Ga", 0.6657, 0.1666, 0.5534], ["Ga", 0.8332, 0.4993, 0.5527], ["Ga", 0.0004, 0.8306, 0.5519], ["Ga", 0.9984, 0.3333, 0.5523], ["N", 0.0, 0.5, 0.5383], ["N", 0.1667, 0.8333, 0.5383], ["N", 0.0, 0.0, 0.5383], ["N", 0.1667, 0.3333, 0.5383], ["N", 0.3333, 0.6667, 0.5383], ["N", 0.3333, 0.1667, 0.5383], ["N", 0.5, 0.5, 0.5383], ["N", 0.6667, 0.8333, 0.5383], ["N", 0.5, 0.0, 0.5383], ["N", 0.6667, 0.3333, 0.5383], ["N", 0.8333, 0.6667, 0.5383], ["N", 0.8333, 0.1667, 0.5383], ["Ga", 0.0, 0.5, 0.4959], ["Ga", 0.1667, 0.8333, 0.4959], ["Ga", 0.0, 0.0, 0.4959], ["Ga", 0.1667, 0.3333, 0.4959], ["Ga", 0.3333, 0.6667, 0.4959], ["Ga", 0.3333, 0.1667, 0.4959], ["Ga", 0.5, 0.5, 0.4959], ["Ga", 0.6667, 0.8333, 0.4959], ["Ga", 0.5, 0.0, 0.4959], ["Ga", 0.6667, 0.3333, 0.4959], ["Ga", 0.8333, 0.6667, 0.4959], ["Ga", 0.8333, 0.1667, 0.4959], ["N", 0.1667, 0.6667, 0.482], ["N", 0.3333, 1.0, 0.482], ["N", 0.1667, 0.1667, 0.482], ["N", 0.3333, 0.5, 0.482], ["N", 0.5, 0.8333, 0.482], ["N", 0.5, 0.3333, 0.482], ["N", 0.6667, 0.6667, 0.482], ["N", 0.8333, 1.0, 0.482], ["N", 0.6667, 0.1667, 0.482], ["N", 0.8333, 0.5, 0.482], ["N", 0.0, 0.8333, 0.482], ["N", 1.0, 0.3333, 0.482], ["Ga", 0.1667, 0.6667, 0.4395], ["Ga", 0.3333, 1.0, 0.4395], ["Ga", 0.1667, 0.1667, 0.4395], ["Ga", 0.3333, 0.5, 0.4395], ["Ga", 0.5, 0.8333, 0.4395], ["Ga", 0.5, 0.3333, 0.4395], ["Ga", 0.6667, 0.6667, 0.4395], ["Ga", 0.8333, 1.0, 0.4395], ["Ga", 0.6667, 0.1667, 0.4395], ["Ga", 0.8333, 0.5, 0.4395], ["Ga", 0.0, 0.8333, 0.4395], ["Ga", 1.0, 0.3333, 0.4395], ["N", 0.0, 0.5, 0.4257], ["N", 0.1667, 0.8333, 0.4257], ["N", 0.0, 0.0, 0.4257], ["N", 0.1667, 0.3333, 0.4257], ["N", 0.3333, 0.6667, 0.4257], ["N", 0.3333, 0.1667, 0.4257], ["N", 0.5, 0.5, 0.4257], ["N", 0.6667, 0.8333, 0.4257], ["N", 0.5, 0.0, 0.4257], ["N", 0.6667, 0.3333, 0.4257], ["N", 0.8333, 0.6667, 0.4257], ["N", 0.8333, 0.1667, 0.4257], ["Ga", 0.0, 0.5, 0.3832], ["Ga", 0.1667, 0.8333, 0.3832], ["Ga", 0.0, 0.0, 0.3832], ["Ga", 0.1667, 0.3333, 0.3832], ["Ga", 0.3333, 0.6667, 0.3832], ["Ga", 0.3333, 0.1667, 0.3832], ["Ga", 0.5, 0.5, 0.3832], ["Ga", 0.6667, 0.8333, 0.3832], ["Ga", 0.5, 0.0, 0.3832], ["Ga", 0.6667, 0.3333, 0.3832], ["Ga", 0.8333, 0.6667, 0.3832], ["Ga", 0.8333, 0.1667, 0.3832], ["N", 0.1667, 0.6667, 0.3693], ["N", 0.3333, 1.0, 0.3693], ["N", 0.1667, 0.1667, 0.3693], ["N", 0.3333, 0.5, 0.3693], ["N", 0.5, 0.8333, 0.3693], ["N", 0.5, 0.3333, 0.3693], ["N", 0.6667, 0.6667, 0.3693], ["N", 0.8333, 1.0, 0.3693], ["N", 0.6667, 0.1667, 0.3693], ["N", 0.8333, 0.5, 0.3693], ["N", 0.0, 0.8333, 0.3693], ["N", 1.0, 0.3333, 0.3693], ["H", 0.3333, 1.0, 0.3472], ["H", 0.1667, 0.1667, 0.3472], ["H", 0.3333, 0.5, 0.3472], ["H", 0.5, 0.8333, 0.3472], ["H", 0.6667, 0.6667, 0.3472], ["H", 0.6667, 0.1667, 0.3472], ["H", 0.8333, 0.5, 0.3472], ["H", 0.0, 0.8333, 0.3472], ["H", 1.0, 0.3333, 0.3472], ["Ga", 0.0033, 0.5065, 0.9982], ["Ga", 0.1706, 0.8389, 0.0016], ["Ga", 0.0013, 0.999, 0.0076], ["Ga", 0.1628, 0.3284, 0.9988], ["Ga", 0.3376, 0.6714, 0.9977], ["Ga", 0.3358, 0.1686, 0.9999], ["Ga", 0.4994, 0.5005, 0.9985], ["Ga", 0.6686, 0.8313, 0.9992], ["Ga", 0.4982, 0.0037, 0.0007], ["Ga", 0.6686, 0.3351, 0.9982], ["Ga", 0.829, 0.6633, 0.9997], ["Ga", 0.8359, 0.1699, 0.9961], ["N", 0.1709, 0.6708, 0.0132], ["N", 0.3346, 0.0048, 0.0155], ["N", 0.1687, 0.166, 0.0146], ["N", 0.3319, 0.4987, 0.0124], ["N", 0.5047, 0.8375, 0.0132], ["N", 0.5023, 0.3362, 0.0133], ["N", 0.6642, 0.665, 0.0139], ["N", 0.8342, 0.0021, 0.0129], ["N", 0.6699, 0.1691, 0.0126], ["N", 0.8342, 0.5006, 0.0135], ["N", 0.9967, 0.8295, 0.0147], ["N", 0.9998, 0.3359, 0.0126], ["Ga", 0.1674, 0.6663, 0.0556], ["Ga", 0.334, 0.001, 0.0569], ["Ga", 0.1692, 0.1688, 0.0571], ["Ga", 0.3335, 0.5002, 0.0551], ["Ga", 0.5, 0.8335, 0.0556], ["Ga", 0.5012, 0.3344, 0.0556], ["Ga", 0.6658, 0.6659, 0.056], ["Ga", 0.8311, 0.0007, 0.0564], ["Ga", 0.6676, 0.1677, 0.0553], ["Ga", 0.8334, 0.4994, 0.0557], ["Ga", 0.9992, 0.8308, 0.0572], ["Ga", 0.9996, 0.3339, 0.0551], ["N", 0.0, 0.5, 0.0702], ["N", 0.1667, 0.8333, 0.0702], ["N", 0.0, 0.0, 0.0702], ["N", 0.1667, 0.3333, 0.0702], ["N", 0.3333, 0.6667, 0.0702], ["N", 0.3333, 0.1667, 0.0702], ["N", 0.5, 0.5, 0.0702], ["N", 0.6667, 0.8333, 0.0702], ["N", 0.5, 0.0, 0.0702], ["N", 0.6667, 0.3333, 0.0702], ["N", 0.8333, 0.6667, 0.0702], ["N", 0.8333, 0.1667, 0.0702], ["Ga", 0.0, 0.5, 0.1127], ["Ga", 0.1667, 0.8333, 0.1127], ["Ga", 0.0, 0.0, 0.1127], ["Ga", 0.1667, 0.3333, 0.1127], ["Ga", 0.3333, 0.6667, 0.1127], ["Ga", 0.3333, 0.1667, 0.1127], ["Ga", 0.5, 0.5, 0.1127], ["Ga", 0.6667, 0.8333, 0.1127], ["Ga", 0.5, 0.0, 0.1127], ["Ga", 0.6667, 0.3333, 0.1127], ["Ga", 0.8333, 0.6667, 0.1127], ["Ga", 0.8333, 0.1667, 0.1127], ["N", 0.1667, 0.6667, 0.1265], ["N", 0.3333, 1.0, 0.1265], ["N", 0.1667, 0.1667, 0.1265], ["N", 0.3333, 0.5, 0.1265], ["N", 0.5, 0.8333, 0.1265], ["N", 0.5, 0.3333, 0.1265], ["N", 0.6667, 0.6667, 0.1265], ["N", 0.8333, 1.0, 0.1265], ["N", 0.6667, 0.1667, 0.1265], ["N", 0.8333, 0.5, 0.1265], ["N", 0.0, 0.8333, 0.1265], ["N", 1.0, 0.3333, 0.1265], ["Ga", 0.1667, 0.6667, 0.169], ["Ga", 0.3333, 1.0, 0.169], ["Ga", 0.1667, 0.1667, 0.169], ["Ga", 0.3333, 0.5, 0.169], ["Ga", 0.5, 0.8333, 0.169], ["Ga", 0.5, 0.3333, 0.169], ["Ga", 0.6667, 0.6667, 0.169], ["Ga", 0.8333, 1.0, 0.169], ["Ga", 0.6667, 0.1667, 0.169], ["Ga", 0.8333, 0.5, 0.169], ["Ga", 0.0, 0.8333, 0.169], ["Ga", 1.0, 0.3333, 0.169], ["N", 0.0, 0.5, 0.1829], ["N", 0.1667, 0.8333, 0.1829], ["N", 0.0, 0.0, 0.1829], ["N", 0.1667, 0.3333, 0.1829], ["N", 0.3333, 0.6667, 0.1829], ["N", 0.3333, 0.1667, 0.1829], ["N", 0.5, 0.5, 0.1829], ["N", 0.6667, 0.8333, 0.1829], ["N", 0.5, 0.0, 0.1829], ["N", 0.6667, 0.3333, 0.1829], ["N", 0.8333, 0.6667, 0.1829], ["N", 0.8333, 0.1667, 0.1829], ["Ga", 0.0, 0.5, 0.2253], ["Ga", 0.1667, 0.8333, 0.2253], ["Ga", 0.0, 0.0, 0.2253], ["Ga", 0.1667, 0.3333, 0.2253], ["Ga", 0.3333, 0.6667, 0.2253], ["Ga", 0.3333, 0.1667, 0.2253], ["Ga", 0.5, 0.5, 0.2253], ["Ga", 0.6667, 0.8333, 0.2253], ["Ga", 0.5, 0.0, 0.2253], ["Ga", 0.6667, 0.3333, 0.2253], ["Ga", 0.8333, 0.6667, 0.2253], ["Ga", 0.8333, 0.1667, 0.2253], ["N", 0.1667, 0.6667, 0.2392], ["N", 0.3333, 1.0, 0.2392], ["N", 0.1667, 0.1667, 0.2392], ["N", 0.3333, 0.5, 0.2392], ["N", 0.5, 0.8333, 0.2392], ["N", 0.5, 0.3333, 0.2392], ["N", 0.6667, 0.6667, 0.2392], ["N", 0.8333, 1.0, 0.2392], ["N", 0.6667, 0.1667, 0.2392], ["N", 0.8333, 0.5, 0.2392], ["N", 0.0, 0.8333, 0.2392], ["N", 1.0, 0.3333, 0.2392], ["H", 0.3333, 1.0, 0.2613], ["H", 0.1667, 0.1667, 0.2613], ["H", 0.3333, 0.5, 0.2613], ["H", 0.5, 0.8333, 0.2613], ["H", 0.6667, 0.6667, 0.2613], ["H", 0.6667, 0.1667, 0.2613], ["H", 0.8333, 0.5, 0.2613], ["H", 0.0, 0.8333, 0.2613], ["H", 1.0, 0.3333, 0.2613], ["Hf", 0.7391, 0.9843, 0.7829], ["O", 0.8311, 0.6641, 0.6494], ["O", 0.7516, 0.2769, 0.7999], ["O", 0.9661, 0.4728, 0.6496], ["O", 0.0613, 0.3554, 0.9078], ["Hf", 0.656, 0.9658, 0.6792], ["O", 0.0559, 0.9495, 0.8264], ["O", 0.153, 0.2922, 0.9601], ["O", 0.9035, 0.5866, 0.821], ["Pr", 0.8492, 0.7719, 0.7468], ["O", 0.1649, 0.6504, 0.8194], ["O", 0.4821, 0.8244, 0.7001], ["O", 0.3665, 0.4291, 0.8341], ["O", 0.4729, 0.1634, 0.9102], ["Pr", 0.4437, 0.669, 0.7406], ["O", 0.8193, 0.6693, 0.96], ["O", 0.0979, 0.6951, 0.7027], ["O", 0.4322, 0.8121, 0.8473], ["O", 0.1857, 0.8198, 0.6484], ["O", 0.8314, 0.6635, 0.7007], ["O", 0.5037, 0.2126, 0.7604], ["O", 0.27, 0.7347, 0.7537], ["O", 0.0713, 0.2533, 0.6992], ["Hf", 0.321, 0.0068, 0.9344], ["O", 0.8018, 0.0313, 0.8248], ["O", 0.3419, 0.149, 0.8511], ["O", 0.8367, 0.7647, 0.904], ["O", 0.0393, 0.7839, 0.7717], ["Pr", 0.7479, 0.2765, 0.743], ["Hf", 0.824, 0.4928, 0.6786], ["Pr", 0.0666, 0.1674, 0.7446], ["Pr", 0.9902, 0.1296, 0.9183], ["O", 0.4675, 0.0027, 0.9616], ["Hf", 0.1559, 0.0074, 0.8672], ["O", 0.2889, 0.9264, 0.8028], ["Pr", 0.5127, 0.1648, 0.8092], ["O", 0.8377, 0.1647, 0.9563], ["O", 0.1354, 0.3421, 0.6457], ["Hf", 0.2501, 0.4193, 0.7957], ["O", 0.5366, 0.7017, 0.906], ["Hf", 0.4302, 0.3467, 0.8639], ["O", 0.3281, 0.6618, 0.648], ["Hf", 0.1099, 0.5616, 0.7329], ["O", 0.6609, 0.787, 0.7688], ["O", 0.3003, 0.8379, 0.9108], ["Hf", 0.5064, 0.3279, 0.9337], ["O", 0.5098, 0.9845, 0.6514], ["Hf", 0.0119, 0.1057, 0.8199], ["O", 0.8335, 0.1293, 0.753], ["Hf", 0.6727, 0.669, 0.9309], ["Pr", 0.5959, 0.5718, 0.8039], ["O", 0.601, 0.3966, 0.8399], ["O", 0.6942, 0.5343, 0.7623], ["O", 0.7491, 0.8618, 0.7007], ["O", 0.1458, 0.9928, 0.9109], ["Hf", 0.3707, 0.7906, 0.8066], ["Pr", 0.3168, 0.3941, 0.6792], ["Pr", 0.5542, 0.8965, 0.9325], ["Pr", 0.6643, 0.8658, 0.8635], ["O", 0.7185, 0.7181, 0.841], ["O", 0.3575, 0.3448, 0.904], ["Hf", 0.2952, 0.7613, 0.6795], ["Pr", 0.2565, 0.9455, 0.7483], ["O", 0.0506, 0.337, 0.815], ["O", 0.5452, 0.9655, 0.7902], ["O", 0.3082, 0.9496, 0.699], ["O", 0.4034, 0.6354, 0.7949], ["O", 0.3616, 0.6798, 0.9588], ["O", 0.1672, 0.8811, 0.9637], ["Pr", 0.4857, 0.1676, 0.6805], ["O", 0.0532, 0.1129, 0.865], ["O", 0.6814, 0.8217, 0.9592], ["O", 0.9254, 0.4121, 0.7044], ["O", 0.8294, 0.1381, 0.6501], ["O", 0.9679, 0.5594, 0.8948], ["O", 0.6783, 0.1287, 0.7009], ["O", 0.4143, 0.4356, 0.7679], ["Pr", 0.2817, 0.478, 0.9318], ["O", 0.9545, 0.4735, 0.7637], ["Pr", 0.8629, 0.357, 0.9281], ["O", 0.0016, 0.5297, 0.9586], ["Hf", 0.5206, 0.3924, 0.7383], ["O", 0.7567, 0.0208, 0.9012], ["O", 0.3503, 0.1804, 0.9599], ["Pr", 0.0623, 0.8687, 0.682], ["O", 0.5067, 0.4988, 0.9571], ["O", 0.3241, 0.1891, 0.6499], ["O", 0.3593, 0.2586, 0.7126], ["O", 0.667, 0.3411, 0.958], ["Hf", 0.0781, 0.7858, 0.813], ["Hf", 0.9387, 0.4361, 0.805], ["O", 0.5227, 0.5278, 0.6499], ["Pr", 0.8041, 0.5956, 0.8667], ["O", 0.18, 0.4403, 0.7561], ["Hf", 0.9746, 0.3069, 0.6714], ["O", 0.675, 0.8283, 0.6479], ["O", 0.9299, 0.9921, 0.7812], ["O", 0.2505, 0.5695, 0.7032], ["O", 0.6789, 0.3504, 0.6504], ["O", 0.6362, 0.4833, 0.9046], ["O", 0.6591, 0.3785, 0.7074], ["Hf", 0.6768, 0.6823, 0.6766], ["O", 0.0712, 0.9663, 0.7268], ["Pr", 0.0095, 0.7318, 0.9303], ["Pr", 0.2023, 0.6746, 0.8739], ["O", 0.1795, 0.2129, 0.7922], ["O", 0.1025, 0.8029, 0.8611], ["O", 0.5319, 0.5578, 0.7092]]}, "definitions": "The barrier for holes is the channel's valence edge less the insulator's, and that for electrons is the insulator's conduction edge less the channel's. By our own rule, the glass's valence edge passes over one filled level for every 20 anions, which in oxides usually puts it 0.2 to 0.7 eV under the highest, and with nitrogen can put it further. Its conduction edge passes over up to as many empty levels that are spread over fewer than ten atoms.", "run_times": ["r²SCAN and HSE06 on the channel's crystal in our DFT code (4 atoms): 11 s on 16 vCPUs (Intel Xeon).", "melt, quench and vibrations of the glass with PET-MAD, 6 runs (99 atoms): 1,685 to 2,152 s each on 4 vCPUs (AMD EPYC).", "r²SCAN relaxation of the glass in our DFT code, 6 runs (99 atoms): 180 to 931 s each on 16 vCPUs (AMD EPYC, Intel Xeon).", "levels of the glass in our DFT code, once with HSE06 and twice with dielectric-dependent PBE0, 6 runs (99 atoms): 366 to 1,686 s each on 16 vCPUs (AMD EPYC, Intel Xeon).", "melt and quench of the insulator on the channel with PET-MAD, 10 runs (276 atoms): 1,252 to 3,711 s each on 16 vCPUs (AMD EPYC).", "r²SCAN relaxation of the stack in our DFT code, 10 runs (366 atoms): 561 to 1,647 s each on 16 vCPUs (AMD EPYC, Intel Xeon)."]}